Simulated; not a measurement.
{"series": "A surface atom hands back one end group and leaves with two (the surface: Si(111), with one H on each top Si atom; the site: 1; the atom's end groups: HCl₂; the atom's bonds to the solid: 1; the added atom: Si)", "what_changes": "the group that moves", "about": "These values are gathered from the members' own records, and the series may have further members that aren't given here. A pair of members is compared in the methods that have both. The methods disagree on it if two put it in opposite orders, each by more than any stated margin, and it's otherwise too close to tell if one is within that margin. Signs are counted likewise. A percentage is null where the mean size is within the margin. Agreement between methods doesn't show that they're right.", "quantities": [{"quantity": "the reaction energy, in eV", "methods_and_checks": [{"for": ["Cl"], "about": "Plane-wave PAW DFT on slabs in VASP 6.6.1, with no zero-point terms. A learned potential proposed the structures, r²SCAN+rVV10 converged them, and any other method is a single point on those. Against seven measured activation energies of eliminations from silanes, halodisilanes and germanes in the gas, r²SCAN+rVV10 with zero-point terms was off by 0.18 eV on average (8%), and missed our mark on the changes between like reactions (0.28 eV off, or about 100% of their mean size). On those molecules ωB97M-V (7%) and CCSD(T) (5%) met our marks. Taking SiF₂, SiCl₂, GeCl₂ or GeBr₂ out of a whole dimer on a perfect (100) terrace needed about twice the energy that their measured desorption temperatures imply (2.1 eV or 93% more, for an assumed prefactor of 10¹⁴ per second), which missed our mark, so a real face probably loses them by another route. These checks, and any counts of repeated searches, are from calculations in our DFT code, another code. The quickest 26 of 28 steps that were searched afresh in both codes had the same sort of outcome, though in one a search found only a part of the path. Their r²SCAN+rVV10 barriers and other energies differed by a mean 0.018 eV (under 2%), and by at most 0.05 eV but for two reaction energies (0.13 and 0.28 eV), whose searches probably found different products. The other 2 weren't compared. RPBE has no dispersion term, so can put a state that dispersion binds, as it does a large adsorbed molecule, far too high. The methods' agreement is therefore also counted without it."}, {"for": ["H"], "about": "Plane-wave PAW DFT on slabs in VASP 6.6.1, with no zero-point terms. A learned potential proposed the structures, r²SCAN+rVV10 converged them, and any other method is a single point on those. Against seven measured activation energies of eliminations from silanes, halodisilanes and germanes in the gas, r²SCAN+rVV10 with zero-point terms was off by 0.18 eV on average (8%), and missed our mark on the changes between like reactions (0.28 eV off, or about 100% of their mean size). On those molecules ωB97M-V (7%) and CCSD(T) (5%) met our marks. Taking SiF₂, SiCl₂, GeCl₂ or GeBr₂ out of a whole dimer on a perfect (100) terrace needed about twice the energy that their measured desorption temperatures imply (2.1 eV or 93% more, for an assumed prefactor of 10¹⁴ per second), which missed our mark, so a real face probably loses them by another route. These checks, and any counts of repeated searches, are from calculations in our DFT code, another code. The quickest 26 of 28 steps that were searched afresh in both codes had the same sort of outcome, though in one a search found only a part of the path. Their r²SCAN+rVV10 barriers and other energies differed by a mean 0.018 eV (under 2%), and by at most 0.05 eV but for two reaction energies (0.13 and 0.28 eV), whose searches probably found different products. The other 2 weren't compared. RPBE has no dispersion term, so can put a state that dispersion binds, as it does a large adsorbed molecule, far too high. The methods' agreement is therefore also counted without it. A value “on a cluster” is a hybrid's on the slab, corrected to the named method on a cluster that is cut from it, and so isn't independent of that hybrid's."}], "members": [{"member": "Cl", "r²SCAN+rVV10": 2.56, "HSE06-D3(BJ)": 2.65, "rev-vdW-DF2": 2.29, "RPBE": 1.79}, {"member": "H", "r²SCAN+rVV10": 1.99, "CCSD(T) on a cluster": 1.98, "HSE06-D3(BJ)": 2.15, "rev-vdW-DF2": 1.75, "RPBE": 1.1, "ωB97M-V on a cluster": 1.84}], "agreement": {"margin": 0.03, "all methods but RPBE and CCSD(T) on a cluster and ωB97M-V on a cluster": {"on_each_member's_sign": {"agree": 2, "disagree": 0}, "on_each_pair's_order": {"agree": 1, "disagree": 0}}, "all methods": {"on_each_member's_sign": {"agree": 2, "disagree": 0}, "on_each_pair's_order": {"agree": 1, "disagree": 0}}, "HSE06-D3(BJ) against r²SCAN+rVV10": {"on_each_member's_sign": {"agree": 2, "disagree": 0}, "on_each_pair's_order": {"agree": 1, "disagree": 0}, "mean_difference": 0.125, "mean_absolute_difference_as_percent_of_the_mean_size": 5.5, "mean_absolute_difference_in_changes_between_members_as_percent_of_their_mean_size": 12.3}, "rev-vdW-DF2 against r²SCAN+rVV10": {"on_each_member's_sign": {"agree": 2, "disagree": 0}, "on_each_pair's_order": {"agree": 1, "disagree": 0}, "mean_difference": -0.255, "mean_absolute_difference_as_percent_of_the_mean_size": 11.2, "mean_absolute_difference_in_changes_between_members_as_percent_of_their_mean_size": 5.3}, "RPBE against r²SCAN+rVV10": {"on_each_member's_sign": {"agree": 2, "disagree": 0}, "on_each_pair's_order": {"agree": 1, "disagree": 0}, "mean_difference": -0.83, "mean_absolute_difference_as_percent_of_the_mean_size": 36.5, "mean_absolute_difference_in_changes_between_members_as_percent_of_their_mean_size": 21.1}}}]}